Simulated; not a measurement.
{"formula": "Mg2FeGa3", "space_group": "Cmcm", "property": "Bader charges", "method": {"name": "r²SCAN, with Bader's analysis of the density", "program": "our DFT code", "known_error": "In our tests on over 100 crystals, our DFT code's and VASP's mean charges of an element differed by 0.01 e in the median, and by about 0.3 e at most, in perchlorates, where our DFT code's match a calculation with all the electrons."}, "notes": ["Sites are numbered by element in the order of the structure's list, and are given only where an element's atoms differ by 0.05 e or more.", "A Bader charge is not an oxidation state: in a salt it's usually smaller, and in an alloy it also counts how the atoms share the space.", "Our own script averages the atoms' charges, and gives any maximum of the density on a bond between two like atoms of a non-metal or metalloid to those atoms.", "Electrons between the atoms, as in an electride, count as an atom's unless the density has a maximum there.", "The remaining notes are on the crystal's structure and ground state.", "r²SCAN puts the magnetic metals Cr, Fe and Co too low in energy beside many of their compounds, so one that has been made can seem unstable, most of all where that element is among its competing phases.", "r²SCAN can give a metal moments that are too large, or that the real one lacks, and can choose the wrong order."], "values": {"mean_charges_e": {"Mg": 1.57, "Fe": -0.45, "Ga": -0.9}, "charges_of_unlike_sites_e": {"Ga1": -0.84, "Ga2": -0.92}, "mean_basin_volumes_Å3": {"Mg": 6.4, "Fe": 17.7, "Ga": 22.3}}, "structure": {"cell": {"a": 5.392, "b": 8.579, "c": 8.435}, "sites": [["Mg", "8f", 0, 0.3263, 0.0659], ["Fe", "4c", 0, 0.8412, 0.25], ["Ga", "4a", 0, 0, 0], ["Ga", "8g", 0.2356, 0.5903, 0.25]], "relaxed_in": "r²SCAN", "starting_structure": "a calculated one, made by putting other elements into a structure from the Materials Project or the Crystallography Open Database and relaxing it with the learned potential PET-OMat"}, "ground_state": {"method": "r²SCAN", "program": "our DFT code", "energy_above_hull_meV_per_atom": 9, "magnetic_order": "ferromagnetic"}, "run_times": {"this_property": ["Our DFT code, r²SCAN single point with Bader charges (12 atoms, 500 k-points, spin-polarised): 40 s on 16 vCPUs (AMD EPYC)."]}}